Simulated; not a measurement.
{"material": "amorphous SiO₂/largely crystalline HfO₂ with an oxide layer of 50% Po and 50% Th", "family": "dipole layers between amorphous silica and largely crystalline hafnia", "design": {"dopant": "Th", "codopant": "Po", "share": 50}, "added_cations_1e14_per_cm2": {"Po": 3.63, "Th": 3.63}, "method": "Learned potentials made this structure. NEP89 quenched the two films, and PET-MAD relaxed them, and then, with every mass set to 25 u, melted the middle of the stack at 5000 K, held it at 3200 K for 4.5 ps, cooled it to 1400 K in 9 ps and then to 100 K, and relaxed it. r²SCAN at 500 eV (PAW, Γ point, dipole correction) then relaxed it for up to 12 steps, towards 0.12 eV/Å. Atoms tagged 0 stayed where the potentials put them, and those tagged 2 moved as one body. The undoped stacks' and crystalline oxides' values were calculated beforehand in the DFT code, with the same PAW files. A threshold shift is the vacuum step of a blank, which is the same stack with a layer of HfO₂, less this stack's.", "check_against_measurements": "This method missed its check: for six elements, differences between mean shifts were 0.32 V off, where 0.25 was allowed and predicting no change gives 0.44. That supports a large change's direction, and not its size. The other quantities are unchecked. No measured shift was compared for Po. No measured shift was compared for Th.", "limits": "There is no silicon channel, gate metal or fixed charge, and the layer was put at the interface by hand. The potentials have no explicit long-range electrostatics. PET-MAD's energies favour large dipoles more than r²SCAN's do, so it probably exaggerates differences between layers. The slab's free faces can set its gap. The melt's height is fixed by an assumed volume for each oxide, which the added thickness mostly repeats.", "note": "This is one small glass. Its step scatters from glass to glass by 0.6 to 1.2 V, depending on the layer, so only the mean of many is a prediction. A state's shares are as the DFT code divides it among the atoms, and another division would give other shares.", "zero_of_the_shifts": "The blank only adds HfO₂ to HfO₂, which should shift nothing, yet its vacuum step lies 0.26 ± 0.05 V from that of the stack with no layer, for an unknown cause. So the zero of these shifts is unsure by about that much, and those from the blank were mostly more negative than the measured ones.", "threshold_shift_of_all_cells_V": {"mean": -0.834, "standard_error": 0.07, "cells": 127, "mean_from_the_stack_with_no_layer": -0.569}, "r2SCAN": {"vacuum_step_hafnia_less_silica_eV": 1.815, "slab_gap_eV": 2.071, "highest_filled_state_shares": {"Si": 0.0, "O": 0.94, "Hf": 0.06, "Th": 0.0, "Po": 0.0}, "lowest_empty_state_shares": {"Si": 0.02, "O": 0.48, "Hf": 0.0, "Th": 0.01, "Po": 0.49}, "threshold_shift_V": -2.211, "largest_force_left_eV_per_angstrom": 0.542, "dopants": {"Po": {"effective_coordination_number": 3.7, "oxygen_bond_angstrom": 2.087, "share_of_its_oxygens_on_Si": 0.67, "share_of_its_oxygens_on_Hf": 0.2}, "Th": {"effective_coordination_number": 5.43, "oxygen_bond_angstrom": 2.341, "share_of_its_oxygens_on_Si": 0.29, "share_of_its_oxygens_on_Hf": 0.76}}, "Si_O_Si_bridges": 39, "oxygens_on_one_Si": 18, "O_O_bonds": 0}, "structure_from_the_learned_potentials": {"cell_angstrom": [10.5, 10.5, 31.0], "elements": "Si O O Si Si Si Si O O Si Si O Si O O O O O O Si O O Si O O O O Si O Si O Si O O O O O O Si O O O Si O Si O Si Si O Si O Si Si O O Si O O O O O O O Si O Si O O O O O O O O O O Hf O O O O O O Hf Hf O Hf Hf Hf Hf O Hf O O Hf Hf Hf O O O O O O Hf Hf O O O O O O O Hf O O Hf O O O O O Hf O Hf O O O O O O O Hf O Hf O Hf Hf O O O Hf O Hf Hf Th O O Th Th O Po O O Po O O O O O O O Th O Po O Po O O", "tags": "111001111100101010001101100110101000101010111000011100101001101101110101111211211211111112111211211121221121112122111221211122121221121121112211111111111111111111111111", "positions_angstrom": [[0.09, 1.715, 13.538], [3.514, 4.526, 10.779], [5.798, 6.793, 11.847], [3.596, 3.694, 6.74], [5.059, 10.08, 8.56], [7.479, 4.859, 15.7], [10.301, 3.898, 16.874], [9.483, 0.909, 14.431], [1.422, 0.845, 13.863], [4.405, 7.159, 12.663], [6.963, 6.134, 8.328], [6.933, 4.547, 8.618], [0.305, 0.1, 11.27], [4.485, 0.013, 5.35], [4.816, 3.268, 12.826], [4.47, 0.942, 7.864], [1.326, 0.138, 16.326], [0.477, 1.61, 8.007], [4.698, 9.013, 7.412], [1.615, 8.083, 7.199], [7.543, 2.24, 18.338], [10.187, 6.016, 9.48], [4.222, 6.594, 6.693], [3.766, 5.388, 16.465], [7.419, 1.92, 13.046], [10.227, 4.294, 7.349], [6.672, 10.283, 8.727], [3.39, 0.554, 10.852], [2.222, 3.734, 12.904], [5.058, 1.201, 6.347], [3.875, 7.31, 18.068], [3.952, 9.093, 5.949], [10.03, 10.458, 9.853], [4.401, 7.62, 5.412], [2.312, 8.982, 5.99], [0.42, 6.954, 7.127], [1.108, 5.93, 13.987], [8.428, 6.353, 7.625], [3.049, 3.524, 9.591], [5.656, 6.439, 7.435], [10.355, 1.516, 11.919], [4.059, 3.789, 8.288], [0.912, 1.234, 17.425], [3.258, 2.011, 10.165], [7.484, 3.366, 9.576], [4.502, 2.638, 5.896], [7.608, 0.792, 7.828], [0.862, 3.185, 7.824], [8.03, 2.126, 8.699], [7.14, 7.373, 11.103], [4.686, 8.134, 13.888], [9.497, 5.357, 10.774], [9.959, 5.845, 7.866], [2.048, 3.235, 6.724], [0.165, 5.055, 11.831], [10.395, 0.1, 8.261], [6.875, 7.203, 9.534], [1.39, 3.783, 9.251], [3.802, 5.15, 6.092], [1.907, 10.452, 10.981], [4.218, 0.563, 12.268], [8.996, 0.065, 7.399], [8.747, 10.426, 17.056], [3.636, 4.291, 12.391], [0.916, 9.347, 8.0], [0.841, 4.518, 13.224], [6.44, 2.893, 10.707], [4.33, 9.996, 9.991], [6.688, 1.162, 6.512], [7.589, 5.958, 14.516], [2.917, 7.122, 7.608], [8.754, 3.974, 10.424], [3.96, 0.278, 21.568], [1.482, 3.457, 21.048], [9.198, 7.526, 21.831], [6.857, 0.206, 25.65], [10.069, 7.138, 19.747], [3.177, 7.734, 11.742], [8.787, 5.982, 24.01], [9.601, 5.346, 20.757], [3.539, 9.084, 16.232], [10.051, 3.942, 23.269], [9.456, 8.89, 18.959], [8.873, 0.376, 19.421], [2.783, 7.664, 20.078], [6.789, 3.553, 14.923], [2.602, 0.775, 19.845], [5.684, 2.573, 19.424], [0.207, 2.299, 22.123], [5.385, 5.782, 24.52], [6.826, 8.221, 16.385], [5.651, 2.331, 22.743], [4.698, 8.664, 20.152], [3.698, 9.374, 24.478], [5.904, 10.167, 20.966], [10.42, 5.901, 22.696], [7.724, 7.56, 23.304], [6.601, 4.396, 19.752], [8.965, 4.263, 16.032], [6.306, 6.99, 19.154], [6.77, 4.784, 25.494], [9.221, 10.181, 21.144], [0.49, 7.483, 23.774], [5.617, 9.825, 24.46], [5.538, 6.903, 21.018], [6.62, 8.458, 21.806], [7.531, 2.649, 23.56], [6.337, 6.035, 22.696], [0.282, 8.255, 16.398], [3.995, 5.858, 20.135], [2.109, 2.445, 23.395], [1.045, 7.868, 21.108], [2.862, 0.517, 23.222], [6.183, 7.853, 24.63], [6.969, 10.036, 19.231], [8.605, 3.951, 19.703], [9.261, 2.35, 20.641], [6.503, 0.238, 22.843], [4.743, 4.069, 23.497], [1.234, 4.559, 16.477], [3.631, 6.514, 25.022], [2.9, 3.96, 22.309], [2.538, 9.501, 19.146], [8.88, 8.267, 17.129], [8.666, 9.24, 23.921], [10.01, 0.774, 23.365], [6.631, 5.223, 16.968], [9.022, 2.369, 25.599], [3.688, 7.522, 22.11], [1.958, 5.608, 22.987], [4.578, 1.26, 24.046], [0.189, 9.743, 14.909], [0.35, 0.777, 18.852], [8.299, 0.898, 24.48], [4.606, 0.818, 19.153], [10.288, 9.28, 22.614], [8.424, 4.025, 24.695], [2.276, 1.992, 17.97], [1.442, 0.71, 21.489], [1.756, 8.563, 14.165], [2.581, 7.641, 23.778], [1.576, 9.572, 23.526], [5.133, 5.628, 18.253], [3.068, 3.528, 16.746], [3.696, 0.215, 14.794], [5.613, 0.531, 16.329], [8.935, 8.666, 14.874], [5.145, 9.252, 17.914], [2.199, 7.07, 16.558], [4.441, 3.626, 18.2], [6.458, 0.349, 11.982], [6.338, 10.304, 13.92], [7.406, 8.858, 11.639], [6.784, 3.81, 12.755], [8.421, 6.391, 11.457], [9.117, 6.553, 18.042], [3.932, 5.684, 13.143], [6.578, 1.679, 20.963], [10.465, 9.418, 12.353], [10.45, 2.28, 16.601], [10.048, 4.022, 18.421], [7.606, 1.432, 16.04], [10.441, 3.323, 13.833], [7.011, 8.066, 14.349], [1.365, 6.84, 18.743], [1.223, 7.594, 12.484], [3.543, 2.298, 15.347], [4.387, 2.98, 21.157]]}, "structure_after_r2SCAN": {"cell_angstrom": [10.5, 10.5, 31.0], "elements": "Si O O Si Si Si Si O O Si Si O Si O O O O O O Si O O Si O O O O Si O Si O Si O O O O O O Si O O O Si O Si O Si Si O Si O Si Si O O Si O O O O O O O Si O Si O O O O O O O O O O Hf O O O O O O Hf Hf O Hf Hf Hf Hf O Hf O O Hf Hf Hf O O O O O O Hf Hf O O O O O O O Hf O O Hf O O O O O Hf O Hf O O O O O O O Hf O Hf O Hf Hf O O O Hf O Hf Hf Th O O Th Th O Po O O Po O O O O O O O Th O Po O Po O O", "tags": "111001111100101010001101100110101000101010111000011100101001101101110101111211211211111112111211211121221121112122111221211122121221121121112211111111111111111111111111", "positions_angstrom": [[0.045, 1.522, 13.634], [3.563, 4.425, 10.814], [5.803, 6.705, 11.941], [3.596, 3.694, 6.74], [5.059, 10.08, 8.56], [7.653, 4.737, 15.767], [10.469, 3.819, 17.01], [9.392, 0.812, 14.544], [1.346, 0.67, 14.073], [4.449, 6.99, 12.87], [6.963, 6.134, 8.328], [6.933, 4.547, 8.618], [0.268, -0.063, 11.246], [4.485, 0.013, 5.35], [4.866, 3.109, 12.869], [4.47, 0.942, 7.864], [1.487, 0.087, 16.606], [0.477, 1.61, 8.007], [4.698, 9.013, 7.412], [1.615, 8.083, 7.199], [7.852, 2.056, 18.589], [10.178, 5.978, 9.486], [4.222, 6.594, 6.693], [3.91, 5.323, 16.686], [7.438, 1.72, 12.884], [10.227, 4.294, 7.349], [6.672, 10.283, 8.727], [3.323, 0.5, 10.835], [2.223, 3.558, 12.851], [5.058, 1.201, 6.347], [4.077, 7.306, 18.22], [3.952, 9.093, 5.949], [9.98, 10.458, 9.822], [4.401, 7.62, 5.412], [2.312, 8.982, 5.99], [0.42, 6.954, 7.127], [1.149, 5.703, 14.087], [8.428, 6.353, 7.625], [3.052, 3.486, 9.6], [5.656, 6.439, 7.435], [10.341, 1.298, 12.02], [4.059, 3.789, 8.288], [1.047, 1.194, 17.686], [3.224, 1.952, 10.117], [7.475, 3.365, 9.587], [4.502, 2.638, 5.896], [7.608, 0.792, 7.828], [0.862, 3.185, 7.824], [8.03, 2.126, 8.699], [7.122, 7.295, 11.175], [4.784, 7.785, 14.201], [9.517, 5.312, 10.806], [9.959, 5.845, 7.866], [2.048, 3.235, 6.724], [0.155, 4.963, 11.88], [10.395, 0.1, 8.261], [6.855, 7.139, 9.587], [1.39, 3.783, 9.251], [3.802, 5.15, 6.092], [1.859, 10.378, 10.878], [4.087, 0.492, 12.269], [8.996, 0.065, 7.399], [9.105, 10.202, 16.928], [3.665, 4.122, 12.424], [0.916, 9.347, 8.0], [0.854, 4.355, 13.249], [6.406, 2.942, 10.7], [4.315, 9.971, 9.974], [6.688, 1.162, 6.512], [7.586, 5.879, 14.603], [2.917, 7.122, 7.608], [8.763, 3.94, 10.421], [4.29, 0.218, 21.799], [2.03, 2.829, 21.186], [9.494, 7.253, 22.072], [7.144, -0.083, 25.893], [10.334, 7.039, 20.043], [3.206, 7.691, 12.054], [9.074, 5.694, 24.253], [10.086, 5.13, 20.985], [3.65, 9.082, 16.401], [10.338, 3.653, 23.511], [9.644, 8.784, 19.206], [9.064, 0.259, 19.807], [3.037, 7.618, 20.28], [7.094, 3.377, 14.953], [2.829, 0.813, 20.172], [5.922, 2.528, 19.743], [0.513, 1.98, 22.413], [5.672, 5.494, 24.762], [6.95, 8.109, 16.628], [5.958, 2.022, 22.984], [4.966, 8.523, 20.38], [3.985, 9.085, 24.721], [6.217, 9.913, 21.205], [10.695, 5.615, 22.976], [8.011, 7.272, 23.546], [6.987, 4.239, 20.081], [9.199, 4.306, 16.112], [6.537, 6.802, 19.347], [7.057, 4.495, 25.736], [9.353, 9.969, 21.468], [0.777, 7.195, 24.017], [5.904, 9.536, 24.702], [5.773, 6.677, 21.226], [6.912, 8.185, 22.016], [7.818, 2.36, 23.803], [6.568, 5.786, 22.91], [0.345, 8.096, 16.705], [4.229, 5.741, 20.224], [2.396, 2.157, 23.637], [1.303, 7.851, 21.321], [3.149, 0.229, 23.465], [6.47, 7.564, 24.873], [7.19, 9.876, 19.378], [8.948, 3.797, 19.998], [9.574, 2.175, 20.943], [6.79, -0.051, 23.085], [5.03, 3.781, 23.739], [1.42, 4.443, 16.655], [3.918, 6.225, 25.264], [3.223, 3.671, 22.605], [2.826, 9.508, 19.413], [8.989, 8.049, 17.482], [8.953, 8.951, 24.164], [10.297, 0.485, 23.608], [6.797, 5.033, 17.048], [9.309, 2.081, 25.842], [3.921, 7.296, 22.294], [2.245, 5.32, 23.23], [4.865, 0.971, 24.289], [0.091, 9.737, 15.38], [0.448, 0.703, 19.081], [8.587, 0.61, 24.723], [4.788, 0.83, 19.323], [10.599, 9.023, 22.848], [8.711, 3.736, 24.938], [2.387, 1.986, 18.217], [1.662, 0.325, 21.771], [1.656, 8.502, 14.446], [2.868, 7.352, 24.02], [1.863, 9.284, 23.769], [5.31, 5.595, 18.37], [3.269, 3.448, 17.003], [3.724, 0.157, 14.964], [5.802, 0.444, 16.462], [9.093, 8.356, 14.944], [5.22, 9.315, 18.132], [2.351, 7.028, 16.769], [4.755, 3.534, 18.37], [6.288, 0.18, 12.041], [6.093, 10.194, 13.941], [7.346, 8.793, 11.7], [6.813, 3.601, 12.79], [8.423, 6.329, 11.493], [9.295, 6.392, 18.414], [3.968, 5.48, 13.213], [6.882, 1.419, 21.153], [10.471, 9.145, 12.154], [10.547, 2.177, 16.777], [10.207, 3.9, 18.559], [7.788, 1.369, 16.381], [10.442, 3.156, 13.839], [7.114, 7.949, 14.635], [1.6, 6.787, 18.973], [1.237, 7.519, 12.779], [3.647, 2.247, 15.546], [4.772, 2.88, 21.403]]}, "run_times": ["melt and quench of 2 cells with the learned potential PET-MAD, 64 runs (168 atoms): 4,283 to 6,099 s each on 4 vCPUs (AMD EPYC).", "r²SCAN relaxation, 128 runs (168 atoms): 510 to 3,477 s each on 16 vCPUs (AMD EPYC, Intel Xeon).", "HSE06 single point, 4 runs (168 atoms): 760 to 1,526 s each on 16 vCPUs (AMD EPYC, Intel Xeon)."]}